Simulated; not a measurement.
{"formula": "LuBiTe3", "space_group": "R3m", "property": "relaxed structure and formation energy", "method": {"name": "r²SCAN+rVV10", "program": "dft", "known_error": "On layered crystals in our tests, it missed measured formation enthalpies by 0.08 eV per atom and volumes by 1.9% on average. Its competing phases and elements may have used any of our builds. Put on one zero, their energies agreed within 0.13 meV per atom in nine of ten, but about one magnetic run in fifty ended in another state."}, "notes": ["A learned potential took the relaxation's first steps, and DFT finished it. No distortion of lower symmetry was looked for, except any that an order of spins or orbitals brings, so the crystal may be unstable against one.", "The values with spin–orbit coupling rest on a further run, with no atom moved. All the others leave it out. In our tests on four compounds of Pb, formation energies lay 0.12 eV per atom below measured enthalpies on average without the coupling, and 0.03 below with it.", "The hull is built from a list of measured and predicted phases of these elements, in the same method. Most of those were relaxed by a learned potential and then loosely by DFT, which in a few left the potential's cell as it was.", "Without spin–orbit coupling, which lowers free atoms of Tl, Pb, Bi and Po, the cohesive energy is too high.", "A label such as Te1 counts that element's sites, in the structure's order.", "The formation energy is relative to hcp Lu (ferromagnetic in r²SCAN+rVV10, unlike the real metal; the moments lower that metal by about 25 meV per Lu atom), rhombohedral Bi and trigonal Te.", "Our list of phases has no other structure of this formula, so none was compared.", "The relaxed crystal is itself among the listed phases, one from the Materials Project.", "Its two gaps alone don't show whether spin–orbit coupling has inverted the bands.", "Without spin–orbit coupling, the gap in r²SCAN+rVV10 of a compound of Pb, Bi or Po can be far wider than the real one, as it is in PbTe and Bi₂Te₃.", "With spin–orbit coupling a gap in r²SCAN+rVV10 is usually too narrow, unless the bands are inverted, so it needn't be nearer the real one than the gap without."], "values": {"formation_energy_eV_per_atom": -0.886, "energy_above_hull_meV_per_atom": 23, "cohesive_energy_eV_per_atom": 3.82, "band_gap_eV": 1.27, "gap_is_direct": false, "least_direct_gap_eV": 1.28, "density_g_per_cm3": 7.57, "volume_Å3_per_atom": 33.63, "magnetic_order": "none", "formation_energy_with_spin_orbit_eV_per_atom": -0.846, "band_gap_with_spin_orbit_eV": 0.07, "least_direct_gap_with_spin_orbit_eV": 0.07, "dimensions_of_bonding": 2, "is_polar": true, "nearest_neighbours_Å": {"Lu–Te": 2.95, "Bi–Te": 3.02}, "neighbours": {"Lu": "6 Te (3 at 2.95 and 3 at 3.11 Å) [LuTe₆ octahedron, angles 88 to 94°]", "Bi": "6 Te (3 at 3.02 and 3 at 3.33 Å)", "Te1": "3 Lu at 2.95 Å", "Te2": "3 Lu at 3.11 Å and 3 Bi at 3.33 Å", "Te3": "3 Bi at 3.02 Å"}, "lowest_mixture_of_other_formulas": [{"formula": "Bi2Te3", "space_group": "R-3m", "share_of_atoms": 0.5, "formation_energy_eV_per_atom": -0.268, "structure_is_from": "the Materials Project"}, {"formula": "Lu2Te3", "space_group": "Fddd", "share_of_atoms": 0.5, "formation_energy_eV_per_atom": -1.55, "structure_is_from": "the Materials Project"}], "energy_above_that_mixture_meV_per_atom": 23}, "structure": {"cell": {"a": 4.317, "c": 31.247}, "sites": [["Lu", "3a", 0, 0, 0], ["Bi", "3a", 0, 0, 0.2031], ["Te", "3a", 0, 0, 0.3837], ["Te", "3a", 0, 0, 0.607], ["Te", "3a", 0, 0, 0.8152]], "relaxed_in": "r²SCAN+rVV10", "before_relaxation": {"source": "a calculated one from the Materials Project", "space_group": "R3m", "cell": {"a": 4.369, "c": 31.82}, "sites": [["Lu", "3a", 0, 0, 0], ["Bi", "3a", 0, 0, 0.2046], ["Te", "3a", 0, 0, 0.3826], ["Te", "3a", 0, 0, 0.6073], ["Te", "3a", 0, 0, 0.8174]]}}, "notes_on_the_results": {"notes": ["Through its 6 Te, Lu shares edges with 6 Lu and 3 Bi, and corners with 3 Bi. Through its 6 Te, Bi shares edges with 3 Lu and 6 Bi, and corners with 3 Lu.", "The strongest bonds, judged by their lengths, form layers, and the shortest contact between those is Te–Te at 3.95 Å.", "No moments survive from a start with parallel spins.", "The band gap is indirect, from the zone-boundary point k = (0, 0, 1.5) to a point near k = (0.04, 0.01, 1.39). At their nearest, the two edges' k-points lie 0.08 Å⁻¹ apart. The least direct gap lies at a point near k = (0.01, 0.01, 1.5). Here k is in the reciprocal axes of the conventional cell."]}, "run_times": {"relaxation_and_ground_state": ["r²SCAN+rVV10 single point (5 atoms, 64 k-points, spin-polarised): 12 s on 4 vCPUs (AMD EPYC).", "r²SCAN+rVV10 relaxation, 2 runs (5 atoms, 7 steps): 11 s (64 k-points) and 36 s (338 k-points) on 4 vCPUs (Intel Xeon).", "r²SCAN+rVV10 single point with band energies, 4 runs (5 atoms, 64 k-points): from 7 s (bands at 15 k-points) to 10 s (bands at 24 k-points) on 4 vCPUs, summing to 34 s.", "r²SCAN+rVV10 single point (5 atoms, 49 k-points): 8 s on 4 vCPUs (Intel Xeon Platinum 8259CL).", "r²SCAN+rVV10+SOC single point with band energies, 2 runs (5 atoms, 49 k-points): 13 s (with a search for the band edges over many further k-points) and 25 s (bands at 10 k-points) on 4 vCPUs.", "Together these used 9.3 vCPU-minutes."]}}